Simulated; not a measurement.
{"formula": "KTlB2Cl8", "space_group": "R-3", "property": "band gap", "method": {"name": "HSE06, without phonons or spin–orbit coupling, but for the values that name the coupling", "program": "dft", "known_error": "In our tests on ten halides of Tl or Pb, HSE06 without spin–orbit coupling missed the measured gap by 0.3 eV on average, either way."}, "notes": ["HSE06's band edges were sought on its k-mesh, at points where the ground state's bands lie at or near their edges, and where its own levels pointed to a narrower gap. So a place that symmetry doesn't fix is usually taken from those bands, and is only rough.", "The change that spin–orbit coupling makes to the gap is from HSE06 made self-consistent with it.", "In our tests on five halides of Tl or Pb, HSE06's gap with the coupling was 0.4 to 1.0 eV narrower than the measured one.", "Coordinates of k are in the reciprocal axes of the conventional cell."], "values": {"band_gap_eV": 6.6, "gap_type": "indirect, but nearly direct", "valence_top_at": "near k = (0.2, 0.4, 1)", "conduction_bottom_at": "near k = (0.02, 0.36, 0.79)", "least_direct_gap_eV": 6.62, "least_direct_gap_at": "zone-boundary point k = (0, 0.5, 1)", "band_gap_with_spin_orbit_eV": 5.94, "gap_type_with_spin_orbit": "indirect", "least_direct_gap_with_spin_orbit_eV": 6.07}, "structure": {"cell": {"a": 6.244, "c": 26.684}, "sites": [["K", "3a", 0, 0, 0], ["Tl", "3b", 0, 0, 0.5], ["B", "6c", 0, 0, 0.2413], ["Cl", "6c", 0, 0, 0.1722], ["Cl", "18f", 0.0247, 0.4274, 0.932]], "relaxed_in": "r²SCAN+rVV10", "starting_structure": "a calculated one from the Alexandria database"}, "ground_state": {"method": "r²SCAN+rVV10", "program": "dft", "energy_above_hull_meV_per_atom": 0, "band_gap_eV": 5.85, "band_gap_with_spin_orbit_eV": 5.17, "magnetic_order": "none"}, "notes_on_the_results": {"notes": ["At their nearest, the two edges' k-points lie 0.24 Å⁻¹ apart."]}, "run_times": {"this_property": ["HSE06 single point with band energies, 2 runs (12 atoms): 16 s (16 k-points, bands at 3 k-points) and 20 s (25 k-points, bands at 5 k-points) on 16 vCPUs (Intel Xeon).", "HSE06+SOC single point with band energies (12 atoms, 16 k-points, bands at 3 k-points): 2.1 min on 16 vCPUs (Intel Xeon).", "Together these used 43 vCPU-minutes."]}}